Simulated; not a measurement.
{"formula": "YPd3", "space_group": "Pm-3m", "property": "relaxed structure and ground state", "method": {"name": "revPBE", "program": "dft", "in_general": "The crystal is relaxed with density functional theory in a plane-wave PAW code, using revPBE, a GGA functional, with spin. DFT starts from a learned potential's guess (PET-MAD or PET-OMat) where that lies near the starting structure, and from the starting structure too where the guess goes far. A few collinear magnetic orders are tried wherever a moment survives, and the relaxation keeps the starting symmetry unless such an order lowers it. All this is at 0 K, for perfectly ordered crystals, without zero-point energy, spin–orbit coupling, a Hubbard U or long-range dispersion forces."}, "structure": {"cell": {"a": 4.158}, "sites": [["Y", "1a", 0, 0, 0], ["Pd", "3c", 0, 0.5, 0.5]], "relaxed_in": "revPBE", "starting_structure": "a measured one from the Crystallography Open Database", "before_relaxation": {"space_group": "Pm-3m", "cell": {"a": 4.068}, "sites": [["Y", "1a", 0, 0, 0], ["Pd", "3c", 0, 0.5, 0.5]]}}, "values": {"volume_Å3_per_atom": 17.97, "density_g_per_cm3": 9.43, "formation_energy_eV_per_atom": -0.851, "band_gap_eV": 0.0, "magnetic_order": "none"}, "measured": ["Measured at an unlisted temperature: a = 4.068 Å (Loebich and Raub, Journal of the Less-Common Metals 30, 47, 1973; COD 1522384). The relaxed volume is 6.8% larger."], "notes_on_the_results": {"notes": ["Relaxed YPd₃: space group Pm-3m, 4 atoms in the primitive cell, 17.97 Å³ per atom, 9.43 g/cm³", "Neighbours: Y has 12 Pd at 2.94 Å [cuboctahedron]. Pd has 4 Y at 2.94 Å and 8 Pd at 2.94 Å [cuboctahedron].", "Formation energy: −0.851 eV per atom, from hcp Y (space group P6_3/mmc) and fcc Pd (space group Fm-3m, ferromagnetic in revPBE, unlike the real metal).", "Magnetism: no moments. No lower state came from starting with parallel spins.", "Band gap (revPBE): none, so it is a metal. The density of states at the Fermi level, averaged over about 0.1 eV, is 0.41 per eV per atom."]}, "run_times": {"this_calculation": ["revPBE single point, 4 runs (4 atoms): from 3 s (500 k-points, light settings) to 5 s (128 k-points, spin-polarised) on 4 vCPUs (AMD EPYC), summing to 16 s.", "revPBE relaxation, 2 runs (4 atoms): 5 s (9×9×9 k-mesh, 5 steps) and 8 s (2,916 k-points, 4 steps) on 4 vCPUs (AMD EPYC).", "revPBE single point with band energies (4 atoms, 686 k-points, bands at 118 k-points): 5 s on 4 vCPUs (AMD EPYC).", "Together these used 2.3 vCPU-minutes."]}}